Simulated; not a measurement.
{"formula": "La2PaPuN6", "space_group": "P2_1/c", "property": "refractive index and optical absorption", "method": {"name": "r²SCAN by independent particles, moved to HSE06's gap, without excitons, local fields, phonons or spin–orbit coupling", "program": "dft", "known_error": "We have no test on magnets, and in our tests on 54 other crystals with direct gaps over 1.2 eV, it missed the refractive index measured below the gap by 3% on average."}, "notes": ["Spin–orbit coupling, which is left out, splits a partly filled f shell, and may change the gap and this spectrum markedly.", "The onsets share the error of HSE06's gap. We have no test on such magnets, and in our tests on four magnetic dioxides of actinides HSE06 missed the measured gap by 0.3 eV on average.", "The remaining notes are on the crystal's structure and ground state.", "Few compounds of Pa have been made, so a missing competing phase is likelier than usual.", "A partly filled 5f shell has several states in r²SCAN, and a calculation can end in one that is up to 0.1 eV per atom above the lowest, with another gap and another ranking of the magnetic orders.", "r²SCAN puts the filled 5f levels of plutonium too high and the empty ones too low, so the real gap may be much wider than r²SCAN's.", "The ground state's band edges weren't searched for again with spin–orbit coupling, so its gap with that may be too wide. The ground state's two gaps alone don't show whether spin–orbit coupling has inverted the bands.", "With spin–orbit coupling a gap in r²SCAN is usually too narrow, unless the bands are inverted, so it needn't be nearer the real one than the gap without.", "r²SCAN can choose the wrong magnetic order, or give one to a crystal that really has none."], "caution": "Some of these results are doubtful; see the notes after them.", "structure": {"cell": {"a": 5.958, "b": 6.012, "c": 10.33, "beta": 124.89}, "sites": [["La", "4e", 0.2585, 0.0359, 0.7505], ["Pa", "2a", 0, 0, 0], ["Pu", "2d", 0.5, 0, 0.5], ["N", "4e", 0.1651, 0.0261, 0.2589], ["N", "4e", 0.276, 0.696, 0.0471], ["N", "4e", 0.3444, 0.2136, 0.0518]], "relaxed_in": "r²SCAN", "starting_structure": "a calculated one from the Alexandria database"}, "values": {"refractive_index_at_long_wavelengths": 3.11, "electronic_permittivity": 9.69, "refractive_index_at_589_nm": 3.71, "refractive_index_at_589_nm_by_polarisation": {"at 9° from a": 3.69, "along b": 3.7, "nearly perpendicular to the ab plane": 3.73}, "birefringence_at_long_wavelengths": 0.057, "birefringence_at_589_nm": 0.044, "abbe_number": null, "onset_of_direct_absorption_at_1_per_μm_eV": 2.16, "onset_above_band_gap_eV": 0.28, "onset_of_direct_absorption_at_10_per_μm_eV": 2.39, "direct_absorption_at_589_nm_per_μm": 0.41, "efficiency_of_an_ideal_solar_cell_0.5_μm_thick_by_direct_absorption_percent": 17.3}, "ground_state": {"method": "r²SCAN", "program": "dft", "energy_above_hull_meV_per_atom": 41, "magnetic_order": "antiferromagnetic"}, "notes_on_the_results": {"notes": ["Every transition is moved up by 0.89 eV, which makes the least direct gap 1.92 eV, as in HSE06. The band gap in HSE06 is 1.89 eV, and without phonons nothing is absorbed between the two.", "The transition across r²SCAN's least direct gap is forbidden or nearly so: its Kane energy 2|p|²/m is under 0.01 eV. The first transition at that point whose mean Kane energy is 1 eV or more lies 1.59 eV higher.", "The polarisations' onsets lie close together: their spread, from where one reaches 1 per μm to where all do, is 0.07 eV.", "Up to 9 eV, the mean ε₂, smoothed by 0.1 eV, has peaks of 8.8 at 3.1 eV and 11 at 5.4 eV.", "Light of 589 nm lies above the direct gap, so the index there is the real part of a complex one, which we haven't tested and which can change fast with the wavelength. The mean index rises by 0.5232 from 656 to 486 nm, for an Abbe number of 5.2, which doesn't count, since the crystal absorbs at or near those wavelengths.", "Sunlight (AM1.5G) offers 17.3 mA/cm² above the band gap of 1.89 eV, of which a film 500 nm thick on a mirror, with no reflection at its front, absorbs 11.9. With only the radiative loss of a perfect absorber with that gap, a film's efficiency would be 17.3%.", "In a magnet one shift for all transitions is crude, and those within an ion's own shell, which colour many such crystals, are missing. With Pa and Pu, spin–orbit coupling could lower the edge by anything from almost nothing to about 1.2 eV, and no value from this spectrum is corrected for that. If p, d or f levels of Pa and Pu form a band edge, spin–orbit coupling mixes them, which can brighten a weak or forbidden transition, though not one that parity forbids. r²SCAN misplaces the f levels of La, Pa and Pu, so the transitions from or to them are unreliable.", "The remaining notes are on the crystal's structure and ground state.", "The ground state's moments on plutonium are the spins alone, without the orbital moments that spin–orbit coupling brings. The real moments on plutonium, and their order, may be quite different, or they may vanish."]}, "run_times": {"this_property": ["HSE06 single point with band energies (40 atoms, 12 k-points, bands at 6 k-points, spin-polarised): 20 min on 32 vCPUs (Intel Xeon).", "PBEsol+U single point, 2 runs (40 atoms, 9 k-points, spin-polarised): 82 to 99 s each on 4 vCPUs (Intel Xeon).", "PBEsol+U search for the lowest filling of the orbitals (40 atoms, 9 k-points, spin-polarised, light settings): 11 min on 4 vCPUs (Intel Xeon).", "HSE06 single point (40 atoms, 12 k-points, spin-polarised): 16 min on 32 vCPUs (Intel Xeon).", "r²SCAN single point with independent-particle optics, 2 runs (40 atoms, 72 k-points, spin-polarised): 2.4 min (1 k-point for the optics, 244 empty bands) and 87 min (318 empty bands, k·p interpolation between the k-points) on 16 vCPUs (Intel Xeon).", "Together these used 44 vCPU-hours."]}}